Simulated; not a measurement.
{"series": "The residual resistivity of amorphous Ta–C–N with about 10 at.% N", "what_changes": "the share of C, in place of Ta", "about": "These values are gathered from the members' own records, and the series may have further members that aren't given here. A pair of members is compared in the methods that have both. The methods disagree on it if two put it in opposite orders, each by more than any stated margin, and it's otherwise too close to tell if one is within that margin. Signs are counted likewise. A percentage is null where the mean size is within the margin. Agreement between methods doesn't show that they're right.", "quantities": [{"quantity": "the residual resistivity, in µΩ·cm", "methods_and_checks": ["The Kubo–Greenwood formula on plane-wave DFT in VASP, with our own extrapolation from an added scattering rate η to none, in three glasses of about 140 atoms that a learned potential quenched, with their atoms at rest after relaxations by a learned potential and then PBEsol. The cells' scatter leaves a value unsure by several per cent or more, in all the methods alike, so close members' order is unsure. We haven't tested the size of the glass's cell, or the speed of its quench. This method missed its lab check on glasses. r²SCAN (or PBEsol, for one with moments) was off by a factor of 1.5 on average, where our limit for passing is 1.35, against the measured resistivities of 14 amorphous alloys of transition metals with Si, Al or N. It was too low for 12 of them, and sevenfold too low for the richest in Si. It also put two of Ti with Si in the wrong order, among three pairs that differ only in composition. All were of two elements, only one had N, and none had Cu, Ru, Rh, Ir, B, C, O or two transition metals."], "members": [{"member": "17.9 at.% C", "note": "A glass began to crystallise in its first quench, and was cooled again faster.", "r²SCAN": 194.0, "PBEsol": 182.0, "LDA": 177.0}, {"member": "35.7 at.% C", "note": "Up to 7 of a cell's light atoms ended within 1.6 Å of another, and so are bonded to each other. A glass has some crystalline order, by its bonds' orientations or its Bragg peaks.", "r²SCAN": 215.0, "PBEsol": 203.0, "LDA": 202.0}], "agreement": {"margin": 10.0, "all methods": {"on_each_member's_sign": {"agree": 2, "disagree": 0}, "on_each_pair's_order": {"agree": 1, "disagree": 0}}, "PBEsol against r²SCAN": {"on_each_member's_sign": {"agree": 2, "disagree": 0}, "on_each_pair's_order": {"agree": 1, "disagree": 0}, "mean_difference": -12.0, "mean_absolute_difference_as_percent_of_the_mean_size": 5.9, "mean_absolute_difference_in_changes_between_members_as_percent_of_their_mean_size": 0.0}, "LDA against r²SCAN": {"on_each_member's_sign": {"agree": 2, "disagree": 0}, "on_each_pair's_order": {"agree": 1, "disagree": 0}, "mean_difference": -15.0, "mean_absolute_difference_as_percent_of_the_mean_size": 7.3, "mean_absolute_difference_in_changes_between_members_as_percent_of_their_mean_size": 19.0}}}]}